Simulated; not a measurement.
{"series": "Reductive elimination of H–Br from MHBr, in the gas", "what_changes": "the central atom, M", "about": "These values are gathered from the members' own records, and the series may have further members that aren't given here. A pair of members is compared in the methods that have both. The methods disagree on it if two put it in opposite orders, each by more than any stated margin, and it's otherwise too close to tell if one is within that margin. Signs are counted likewise. A percentage is null where the mean size is within the margin. Agreement between methods doesn't show that they're right.", "quantities": [{"quantity": "the reaction's enthalpy at 298 K, in kJ/mol", "methods_and_checks": ["Single points, in Gaussian bases, on PBE0-D3(BJ) structures, with shared vibrational and spin–orbit terms. CCSD(T) is in a triple-zeta basis, with MP2's correction to quadruple zeta. A member may never have been made. The check that follows covers only the members that are marked as within it. On 16 measured enthalpies of reductive elimination (of H2, CH4, SiH4 or a halogen, mostly from groups 13 and 14), ωB97M-V is off by a mean of 11 kJ/mol (3.7%), and passes the marks that were set beforehand."], "members": [{"member": "CoHBr", "note": "The DFT code warned of the saddle in CCSD(T) (reference not lowest), so that method's value is less sure.", "ωB97M-V": 193.1, "PBE0-D3(BJ)": 210.4, "r²SCAN-D4": 228.5, "ωB97M(2)": 201.9, "CCSD(T)": 195.4}, {"member": "NiHBr", "note": "The methods disagree on the spin of Ni: the broken-symmetry singlet (a mixture of spins, with ⟨S²⟩ = 1.00 in ωB97M-V) is lower in ωB97M(2). Every value is for the triplet. Its own record has more doubts.", "ωB97M-V": 182.2, "PBE0-D3(BJ)": 188.6, "r²SCAN-D4": 220.2, "ωB97M(2)": 198.9, "CCSD(T)": 183.9}, {"member": "ZnHBr", "note": "The DFT code warned of the saddle in ωB97M-V (changed spin), so that method's value is less sure. Its own record has more doubts.", "ωB97M-V": 128.8, "PBE0-D3(BJ)": 131.1, "r²SCAN-D4": 146.6, "ωB97M(2)": 133.4, "CCSD(T)": 131.3}, {"member": "SeHBr", "note": "In ωB97M-V, the saddle is a mixture of spins (⟨S²⟩ is 0.90, against 0.00 for a pure singlet), and its energy isn't corrected for that.", "ωB97M-V": 153.3, "PBE0-D3(BJ)": 168.2, "r²SCAN-D4": 166.8, "ωB97M(2)": 159.8, "CCSD(T)": 150.4}, {"member": "TeHBr", "note": "Te has a degenerate ground state, whose spin–orbit lowering (about 27 kJ/mol to first order) is treated only roughly, and may be missed in part or wholly. Every method shares that error.", "ωB97M-V": 108.4, "PBE0-D3(BJ)": 122.9, "r²SCAN-D4": 117.3, "ωB97M(2)": 115.7, "CCSD(T)": 107.8}], "agreement": {"margin": 4.0, "all methods": {"on_each_member's_sign": {"agree": 5, "disagree": 0}, "on_each_pair's_order": {"agree": 9, "disagree": 0, "too_close_to_tell": 1}}, "PBE0-D3(BJ) against ωB97M-V": {"on_each_member's_sign": {"agree": 5, "disagree": 0}, "on_each_pair's_order": {"agree": 10, "disagree": 0}, "mean_difference": 11.1, "mean_absolute_difference_as_percent_of_the_mean_size": 7.2, "mean_absolute_difference_in_changes_between_members_as_percent_of_their_mean_size": 17.3}, "r²SCAN-D4 against ωB97M-V": {"on_each_member's_sign": {"agree": 5, "disagree": 0}, "on_each_pair's_order": {"agree": 10, "disagree": 0}, "mean_difference": 22.7, "mean_absolute_difference_as_percent_of_the_mean_size": 14.8, "mean_absolute_difference_in_changes_between_members_as_percent_of_their_mean_size": 36.0}, "ωB97M(2) against ωB97M-V": {"on_each_member's_sign": {"agree": 5, "disagree": 0}, "on_each_pair's_order": {"agree": 9, "disagree": 0, "too_close_to_tell": 1}, "mean_difference": 8.78, "mean_absolute_difference_as_percent_of_the_mean_size": 5.7, "mean_absolute_difference_in_changes_between_members_as_percent_of_their_mean_size": 11.9}, "CCSD(T) against ωB97M-V": {"on_each_member's_sign": {"agree": 5, "disagree": 0}, "on_each_pair's_order": {"agree": 10, "disagree": 0}, "mean_difference": 0.6, "mean_absolute_difference_as_percent_of_the_mean_size": 1.3, "mean_absolute_difference_in_changes_between_members_as_percent_of_their_mean_size": 6.1}}}, {"quantity": "the saddle point's enthalpy over the separate reactants at 298 K, in kJ/mol", "methods_and_checks": ["Single points, in Gaussian bases, on PBE0-D3(BJ) structures, with shared vibrational and spin–orbit terms. CCSD(T) is in a triple-zeta basis, with MP2's correction to quadruple zeta. A member may never have been made. The check that follows covers only the members that are marked as within it. A check on 9 measured activation energies (of β-hydride elimination from alkyls of B, Al and Ga, and of the decay of SiH4, Si2H6 and GeH4) missed its marks, as only 5 gave a saddle in PBE0. With ωB97M-V added for such saddles, 9 of the same cases give one, and ωB97M-V is off by a mean of 10 kJ/mol (6.3%), and most on Si2H6, whose saddle lies under its products. Its changes between like molecules are 83% off, and too few are clear for a verdict."], "members": [{"member": "CoHBr", "note": "The DFT code warned of the saddle in CCSD(T) (reference not lowest), so that method's value is less sure.", "ωB97M-V": 231.4, "PBE0-D3(BJ)": 200.6, "r²SCAN-D4": 188.7, "ωB97M(2)": 232.2, "CCSD(T)": 229.5}, {"member": "NiHBr", "note": "In enthalpy the saddle lies below the separate products, so parting those takes more than this barrier. The methods disagree on the spin of Ni: the broken-symmetry singlet (a mixture of spins, with ⟨S²⟩ = 1.00 in ωB97M-V) is lower in ωB97M(2). Every value is for the triplet. The DFT code warned of the saddle in CCSD(T) (reference not lowest), so that method's value is less sure. Its own record has more doubts.", "ωB97M-V": 178.1, "PBE0-D3(BJ)": 155.9, "r²SCAN-D4": 174.1, "ωB97M(2)": 157.4, "CCSD(T)": 176.7}, {"member": "ZnHBr", "note": "The DFT code warned of the saddle in ωB97M-V (changed spin), so that method's value is less sure. The DFT code warned of the saddle in ωB97M(2) (changed spin), so that method's value is less sure. The DFT code warned of the saddle in r²SCAN-D4 (changed spin), so that method's value is less sure.", "ωB97M-V": 283.4, "PBE0-D3(BJ)": 260.2, "r²SCAN-D4": 256.5, "ωB97M(2)": 288.9, "CCSD(T)": 270.2}, {"member": "SeHBr", "note": "The saddle is a singlet, and leads to products of that spin or to their complex. Reaching the triplet product needs a change of spin, and a saddle in that spin may lie lower. In ωB97M-V, the saddle is a mixture of spins (⟨S²⟩ is 0.90, against 0.00 for a pure singlet), and its energy isn't corrected for that.", "ωB97M-V": 203.6, "PBE0-D3(BJ)": 201.2, "r²SCAN-D4": 191.7, "ωB97M(2)": 216.0}], "agreement": {"margin": 4.0, "all methods": {"on_each_member's_sign": {"agree": 4, "disagree": 0}, "on_each_pair's_order": {"agree": 5, "disagree": 0, "too_close_to_tell": 1}}, "PBE0-D3(BJ) against ωB97M-V": {"on_each_member's_sign": {"agree": 4, "disagree": 0}, "on_each_pair's_order": {"agree": 5, "disagree": 0, "too_close_to_tell": 1}, "mean_difference": -19.6, "mean_absolute_difference_as_percent_of_the_mean_size": 8.8, "mean_absolute_difference_in_changes_between_members_as_percent_of_their_mean_size": 25.1}, "r²SCAN-D4 against ωB97M-V": {"on_each_member's_sign": {"agree": 4, "disagree": 0}, "on_each_pair's_order": {"agree": 5, "disagree": 0, "too_close_to_tell": 1}, "mean_difference": -21.4, "mean_absolute_difference_as_percent_of_the_mean_size": 9.5, "mean_absolute_difference_in_changes_between_members_as_percent_of_their_mean_size": 38.1}, "ωB97M(2) against ωB97M-V": {"on_each_member's_sign": {"agree": 4, "disagree": 0}, "on_each_pair's_order": {"agree": 6, "disagree": 0}, "mean_difference": -0.5, "mean_absolute_difference_as_percent_of_the_mean_size": 4.4, "mean_absolute_difference_in_changes_between_members_as_percent_of_their_mean_size": 30.3}, "CCSD(T) against ωB97M-V": {"on_each_member's_sign": {"agree": 3, "disagree": 0}, "on_each_pair's_order": {"agree": 3, "disagree": 0}, "mean_difference": -5.5, "mean_absolute_difference_as_percent_of_the_mean_size": 2.4, "mean_absolute_difference_in_changes_between_members_as_percent_of_their_mean_size": 11.2}}}]}